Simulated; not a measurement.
{"formula": "C28H16N4O2S2", "space_group": "P-1", "property": "band gap", "method": {"name": "HSE06, without phonons or spin–orbit coupling, but for the values that name the coupling", "program": "dft", "known_error": ""}, "notes": ["Coordinates of k are in the reciprocal axes of the conventional cell."], "structure": {"cell": {"a": 7.054, "b": 8.5, "c": 9.169, "alpha": 89.71, "beta": 88.38, "gamma": 83.01}, "sites": [["C", "2i", 0.0033, 0.1069, 0.3832], ["C", "2i", 0.084, 0.8428, 0.4796], ["C", "2i", 0.0839, 0.9551, 0.3634], ["C", "2i", 0.1162, 0.304, 0.0143], ["C", "2i", 0.1688, 0.5776, 0.577], ["C", "2i", 0.1707, 0.6869, 0.4611], ["C", "2i", 0.2586, 0.632, 0.3276], ["C", "2i", 0.2586, 0.055, 0.9253], ["C", "2i", 0.305, 0.1236, 0.793], ["C", "2i", 0.3082, 0.8918, 0.9505], ["C", "2i", 0.4017, 0.0266, 0.6856], ["C", "2i", 0.4066, 0.7955, 0.8458], ["C", "2i", 0.4546, 0.8634, 0.7129], ["C", "2i", 0.4551, 0.0641, 0.5393], ["H", "2i", 0.0027, 0.1901, 0.2936], ["H", "2i", 0.017, 0.3263, 0.9248], ["H", "2i", 0.0476, 0.3508, 0.1154], ["H", "2i", 0.1501, 0.9195, 0.2589], ["H", "2i", 0.2437, 0.3619, 0.9906], ["H", "2i", 0.2668, 0.2485, 0.7712], ["H", "2i", 0.2706, 0.8416, 0.0544], ["H", "2i", 0.445, 0.6702, 0.8666], ["O", "2i", 0.1653, 0.1376, 0.0367], ["N", "2i", 0.1622, 0.4919, 0.6752], ["N", "2i", 0.3305, 0.5883, 0.2174], ["S", "2i", 0.4273, 0.2349, 0.4362]], "relaxed_in": "r²SCAN+rVV10", "starting_structure": "a measured one from the Crystallography Open Database"}, "values": {"band_gap_eV": 0.75, "gap_type": "indirect", "valence_top_at": "zone-boundary point k = (0, 0, 0.5)", "conduction_bottom_at": "zone-boundary point k = (0, 0.5, 0.5)", "least_direct_gap_eV": 0.78, "least_direct_gap_at": "zone-boundary point k = (0, 0.5, 0.5)", "band_gap_with_spin_orbit_eV": 0.75}, "ground_state": {"method": "r²SCAN+rVV10", "program": "dft", "energy_above_hull_meV_per_atom": 319, "band_gap_eV": 0.42, "magnetic_order": "none"}, "notes_on_the_results": {"notes": ["Spin–orbit coupling doesn't change the gap in r²SCAN on this structure, and so is taken not to change HSE06's.", "The remaining notes are on the crystal's structure and ground state.", "Its volume ends 7% smaller than in the measured structure from which it began. The calculation leaves out thermal and zero-point expansion."]}, "run_times": {"this_property": ["HSE06 single point with band energies (52 atoms, 24 k-points, bands at 6 k-points): 32 s on 32 vCPUs (Intel Xeon).", "r²SCAN single point, 2 runs (52 atoms): 9 s (24 k-points) and 15 s (80 k-points) on 16 vCPUs.", "r²SCAN single point with band energies, 2 runs (52 atoms, 48 k-points): 35 s (bands at 69 k-points) and 49 s (bands at 154 k-points) on 16 vCPUs (Intel Xeon).", "r²SCAN+SOC single point with band energies (52 atoms, 36 k-points, with a search for the band edges over many further k-points): 77 s on 16 vCPUs (Intel Xeon).", "Together these used 66 vCPU-minutes.", "Of these, the runs added for a study of the band edges with spin–orbit coupling (methods run: r²SCAN, r²SCAN+SOC) used 49 vCPU-minutes.", "A calculation may also rest on runs that weren't added for it."]}}